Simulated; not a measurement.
{"title": "The residual resistivity of RuAl (CsCl type) with O between the sites, 6.1 for each 100 of all its sites", "composition, at.%": {"Ru": 47.1, "Al": 47.1, "O": 5.8}, "the perfect crystal": "RuAl (CsCl type), Pm-3m (221)", "series": ["The residual resistivity of RuAl (CsCl type) with O between the sites", "The residual resistivity of RuAl (CsCl type) with defects, about 6 for each 100 of all the crystal's sites", "The residual resistivity of conductors with O between the sites, about 6 for each 100 of all the crystal's sites"], "method": "The Kubo–Greenwood formula, summed by our own script on the levels and velocities of plane-wave PAW DFT in VASP 6.6.1, in r²SCAN, PBEsol and LDA, all on structures that PBEsol relaxed at 520 eV on 2×2×2 k-points. Each method has one self-consistent run on each cell, on 8 other inequivalent k-points, at 400 eV, with a Gaussian smearing of 0.1 eV and the PBE PAW datasets O, Al and Ru. The runs have no spin, and no moments were tried. A periodic cell conducts perfectly by itself, so each one's conductivity, as a mean over directions, was summed with an added scattering rate η of 0.1 to 0.5 eV (a Lorentzian's half width), and fitted to 1/(ρ + aη) + cη. The result is the cells' mean ρ, and the extrapolation is our own. The atoms are at rest, so it leaves out phonons, as well as grain boundaries, surfaces, spin–orbit coupling and localisation beyond the cell.", "structures found by": "Three supercells of different shapes each had 106 Ru and 106 Al sites. In each, 13 O atoms were put at random, but at least 2.45 Å apart, on images of one place. That place is the lowest that the learned potential PET-MAD found for a lone one, by relaxing it from 4 holes and points between neighbours. Each cell was shaken and relaxed on PET-MAD, and PBEsol then relaxed its atoms and its cell. The disorder is frozen in, and wasn't annealed. We didn't calculate whether the crystal would hold so much, or would hold it in this form, so a real film may instead have other defects, clusters or a second phase.", "our tests": "We compared about 680 of our results with about 3 defects for each 100 sites, in PBEsol, with the dilute limit by another method and program, which they needn't match exactly. In hosts with ample carriers, about 530 defects with no spin gave a median of 0.99 times that limit, with four fifths between 0.78 and 1.22 times, and all between 0.3 and 2.5. Another 70 weak scatterers, whose limit is under 5 µΩ·cm, gave 0.8 to 2.3 times, and 34 that were run with spin 0.2 to 1.9. In semimetals and other hosts with few carriers, 46 gave 0.1 to 3.3 times. That leaves out the cases that we call unresolved and ten whose guests lay in another place, and no larger amount was compared. The functionals share these errors, so their spread is no bound on them.", "lab check": "This method narrowly passed its lab check on crystals. r²SCAN (or PBEsol, for three with moments) was off by a factor of 1.32 on average, where our limit for passing is 1.35, against the measured residual resistivities of 21 crystals with 2 to 26% of vacancies or solutes. It gave 0.6 to 1.3 times the measured value, but 3.5 times for one nitride whose perfect crystal is unstable. It put in the right order all ten pairs that differ only in amount, and whose measured values differ by over 20%. None had interstitials or exchanged atoms, and none was of NiAl, TiN, Ru, Mo, Rh or Ir.", "results": {"r²SCAN": {"the residual resistivity, in µΩ·cm": 44.6, "the same from each cell alone, µΩ·cm": [38.4, 55.6, 39.7], "the same from η of 0.2 to 0.6 eV, µΩ·cm": 47.5, "the same for the perfect crystal, which should give zero, µΩ·cm": 0.2, "states at the Fermi level, per eV and atom": 0.58, "the perfect crystal's states there": 0.78}, "PBEsol": {"the residual resistivity, in µΩ·cm": 43.3, "the same from each cell alone, µΩ·cm": [36.8, 54.2, 38.9], "the same from η of 0.2 to 0.6 eV, µΩ·cm": 46.3, "the same for the perfect crystal, which should give zero, µΩ·cm": 0.2, "states at the Fermi level, per eV and atom": 0.64, "the perfect crystal's states there": 0.81}, "LDA": {"the residual resistivity, in µΩ·cm": 43.4, "the same from each cell alone, µΩ·cm": [36.9, 54.4, 39.0], "the same from η of 0.2 to 0.6 eV, µΩ·cm": 46.4, "the same for the perfect crystal, which should give zero, µΩ·cm": 0.2, "states at the Fermi level, per eV and atom": 0.64, "the perfect crystal's states there": 0.81}}, "the methods' range, as % of their mean": 3, "the resistivity over the number of defects for each 100 of all the sites, µΩ·cm": {"r²SCAN": 7.3, "PBEsol": 7.1, "LDA": 7.1}, "the relaxed cells, in PBEsol": {"density, g/cm³": 7.88, "the perfect crystal's density, g/cm³": 8.06, "swelling over the perfect crystal with as many sites, % by volume (unsure by 0.5 points or more)": 3.8, "a guest's mean number of host atoms within 1.25 times its distance from the second nearest": {"Al": 2.0, "Ru": 3.8}, "the largest principal strain of any cell against the perfect crystal, at equal volumes, % (unsure by up to 2 points)": 0.5, "rms move of the atoms from their sites, Å": 0.13, "shortest and typical distance from an atom of the first element to the nearest of the second, Å": {"O–O": [2.61, 3.93], "O–Al": [1.79, 1.82], "O–Ru": [1.96, 2.14], "Al–Al": [2.5, 2.9], "Al–Ru": [2.4, 2.56], "Ru–Ru": [2.61, 2.94]}}, "the first cell": {"vectors, Å": [[-0.002, -12.106, 6.013], [3.003, -6.054, -12.029], [15.033, 3.03, 3.01]], "atoms, Å": [["O", 7.57, -9.06, -4.55], ["O", 1.52, -9.1, 4.52], ["O", 1.74, -6.05, -1.56], ["O", 4.41, -6.03, -1.45], ["O", 16.47, -9.1, -1.5], ["O", 10.51, -12.11, -1.45], ["O", 15.01, -10.61, 4.49], ["O", 7.57, -12.14, 1.49], ["O", 4.53, -10.59, -0.01], ["O", 16.49, -4.48, -3.02], ["O", 14.99, -1.51, 4.46], ["O", 7.52, -9.05, 4.56], ["O", 6.03, -7.49, -7.51], ["Al", 4.5, -10.59, -7.53], ["Al", 4.49, -16.69, -4.55], ["Al", 4.52, -13.63, -4.52], ["Al", 4.5, -13.69, -1.57], ["Al", 4.49, -10.63, -4.56], ["Al", 4.52, -10.64, -1.83], ["Al", 4.53, -10.61, 1.81], ["Al", 4.53, -10.68, 4.58], ["Al", 4.21, -7.53, -7.59], ["Al", 4.49, -7.6, -4.55], ["Al", 4.51, -7.82, -1.55], ["Al", 4.54, -7.58, 1.59], ["Al", 4.52, -7.47, 4.54], ["Al", 4.47, -4.53, -7.57], ["Al", 4.52, -4.44, -4.57], ["Al", 4.54, -4.23, -1.45], ["Al", 4.58, -4.46, 1.55], ["Al", 7.56, -10.63, -7.51], ["Al", 4.55, -13.68, 1.48], ["Al", 4.54, -1.49, -1.48], ["Al", 4.59, -1.52, 1.53], ["Al", 7.54, -16.68, -4.53], ["Al", 7.51, -13.64, -4.51], ["Al", 7.52, -13.74, -1.57], ["Al", 7.5, -10.89, -4.48], ["Al", 7.52, -10.55, -1.53], ["Al", 7.55, -10.31, 1.51], ["Al", 7.55, -10.88, 4.55], ["Al", 7.86, -7.51, -7.53], ["Al", 7.59, -7.23, -4.51], ["Al", 7.52, -7.5, -1.51], ["Al", 7.54, -7.49, 1.52], ["Al", 7.55, -7.22, 4.51], ["Al", 10.52, -13.6, -4.51], ["Al", 7.56, -4.53, -7.55], ["Al", 7.55, -4.53, -4.5], ["Al", 7.52, -4.52, -1.49], ["Al", 7.54, -4.52, 1.51], ["Al", 10.55, -10.57, -7.51], ["Al", 7.55, -1.86, -4.52], ["Al", 7.56, -1.59, -1.48], ["Al", 7.55, -1.52, 1.53], ["Al", 10.59, -7.54, -7.53], ["Al", 7.54, 1.47, 1.48], ["Al", 10.54, -13.94, -1.55], ["Al", 10.55, -10.6, -4.49], ["Al", 10.55, -10.27, -1.48], ["Al", 10.53, -10.5, 1.49], ["Al", 10.49, -10.62, 4.52], ["Al", 10.56, -7.5, -4.49], ["Al", 10.54, -7.5, -1.5], ["Al", 10.51, -7.53, 1.48], ["Al", 10.53, -7.5, 4.53], ["Al", 13.52, -13.6, -4.51], ["Al", 10.57, -4.57, -7.56], ["Al", 10.56, -4.53, -4.49], ["Al", 10.56, -4.54, -1.47], ["Al", 10.53, -4.53, 1.48], ["Al", 10.51, -4.53, 4.55], ["Al", 10.54, -1.63, -4.51], ["Al", 10.54, -1.55, -1.5], ["Al", 10.52, -1.55, 1.51], ["Al", 13.46, -7.59, -7.52], ["Al", 10.52, 1.49, 1.48], ["Al", 13.51, -13.65, -1.52], ["Al", 13.51, -10.59, -4.5], ["Al", 13.51, -10.58, -1.5], ["Al", 13.46, -10.58, 1.52], ["Al", 13.18, -10.59, 4.5], ["Al", 13.5, -7.55, -4.53], ["Al", 13.5, -7.53, -1.49], ["Al", 13.5, -7.54, 1.56], ["Al", 13.48, -7.57, 4.51], ["Al", 13.48, -7.6, 7.52], ["Al", 13.51, -4.53, -7.54], ["Al", 13.5, -4.51, -4.54], ["Al", 13.51, -4.52, -1.45], ["Al", 13.5, -4.56, 1.53], ["Al", 13.47, -4.56, 4.54], ["Al", 16.48, -10.61, -4.51], ["Al", 13.48, -1.53, -4.51], ["Al", 13.46, -1.5, -1.49], ["Al", 13.45, -1.5, 1.52], ["Al", 13.16, -1.53, 4.51], ["Al", 13.44, 1.53, 1.5], ["Al", 16.44, -4.52, -7.57], ["Al", 16.48, -13.65, -1.54], ["Al", 16.47, -10.92, -1.49], ["Al", 16.55, -10.66, 1.48], ["Al", 1.8, -13.62, 1.49], ["Al", 16.45, -7.54, -4.55], ["Al", 16.49, -7.28, -1.47], ["Al", 1.49, -10.59, -1.5], ["Al", 1.52, -10.64, 1.53], ["Al", 1.52, -10.93, 4.53], ["Al", 16.46, -4.52, -4.84], ["Al", 16.47, -4.52, -1.21], ["Al", 1.47, -7.84, -1.44], ["Al", 1.51, -7.59, 1.57], ["Al", 4.52, -13.33, -7.53], ["Al", 16.52, -1.49, -4.58], ["Al", 1.51, -4.47, -4.5], ["Al", 1.54, -4.26, -1.48], ["Al", 1.78, -4.48, 1.56], ["Al", 1.54, -1.52, -1.49], ["Al", 4.48, -7.55, -10.53], ["Ru", 17.99, -9.1, -5.98], ["Ru", 14.99, 2.98, 2.98], ["Ru", 2.97, -15.16, -6.01], ["Ru", 3.0, -15.18, -3.06], ["Ru", 2.97, -12.1, -6.07], ["Ru", 2.99, -12.15, -3.02], ["Ru", 3.02, -12.15, -0.05], ["Ru", 3.05, -12.14, 3.02], ["Ru", 2.97, -9.08, -9.05], ["Ru", 3.02, -9.11, -6.06], ["Ru", 3.01, -9.08, -3.03], ["Ru", 3.0, -9.07, 0.06], ["Ru", 3.06, -9.08, 3.03], ["Ru", 2.97, -6.04, -9.08], ["Ru", 3.02, -5.98, -6.03], ["Ru", 3.08, -6.01, -3.23], ["Ru", 3.03, -6.08, 0.21], ["Ru", 3.05, -6.02, 3.01], ["Ru", 3.0, -3.04, -6.07], ["Ru", 3.04, -3.02, -3.01], ["Ru", 3.03, -2.99, 0.06], ["Ru", 3.03, -0.03, 0.06], ["Ru", 6.07, -15.14, -5.99], ["Ru", 6.0, -15.2, -3.07], ["Ru", 6.0, -12.09, -6.01], ["Ru", 6.01, -12.17, -2.99], ["Ru", 6.05, -12.18, -0.06], ["Ru", 6.03, -12.15, 3.03], ["Ru", 6.04, -9.05, -8.99], ["Ru", 5.98, -9.12, -6.02], ["Ru", 6.02, -9.07, -3.03], ["Ru", 6.04, -9.02, 0.0], ["Ru", 6.0, -9.06, 3.02], ["Ru", 5.98, -9.08, 6.04], ["Ru", 6.02, -6.02, -9.06], ["Ru", 6.0, -5.98, -6.0], ["Ru", 5.98, -6.01, -3.11], ["Ru", 6.03, -6.05, 0.07], ["Ru", 6.03, -6.02, 3.0], ["Ru", 6.03, -3.05, -6.07], ["Ru", 6.03, -3.03, -2.99], ["Ru", 6.07, -3.01, 0.04], ["Ru", 6.07, -3.03, 3.05], ["Ru", 6.04, -0.04, 0.02], ["Ru", 9.03, -15.17, -3.07], ["Ru", 9.03, -12.09, -5.98], ["Ru", 9.0, -12.12, -2.99], ["Ru", 9.0, -12.13, -0.02], ["Ru", 9.09, -12.13, 3.01], ["Ru", 9.09, -9.08, -6.02], ["Ru", 9.05, -9.04, -2.99], ["Ru", 9.01, -9.02, -0.01], ["Ru", 9.06, -9.04, 3.01], ["Ru", 9.05, -9.07, 6.04], ["Ru", 9.06, -6.03, -9.05], ["Ru", 9.08, -6.01, -6.02], ["Ru", 9.05, -6.01, -2.97], ["Ru", 9.01, -6.02, 0.0], ["Ru", 9.07, -6.01, 3.0], ["Ru", 9.05, -3.08, -6.04], ["Ru", 9.07, -3.06, -2.97], ["Ru", 9.05, -3.04, 0.01], ["Ru", 9.04, -3.04, 3.0], ["Ru", 9.06, -0.05, 0.01], ["Ru", 12.04, -15.15, -3.08], ["Ru", 12.05, -12.08, -5.97], ["Ru", 12.05, -12.1, -3.01], ["Ru", 12.03, -12.11, 0.05], ["Ru", 11.97, -12.12, 2.97], ["Ru", 11.99, -9.07, -6.0], ["Ru", 12.04, -9.05, -3.02], ["Ru", 12.06, -9.03, 0.03], ["Ru", 11.97, -9.04, 3.01], ["Ru", 11.96, -9.06, 6.02], ["Ru", 12.05, -6.06, -9.05], ["Ru", 12.03, -6.04, -6.02], ["Ru", 12.06, -6.02, -3.0], ["Ru", 12.03, -6.05, 0.02], ["Ru", 12.0, -6.04, 3.02], ["Ru", 12.03, -6.05, 6.02], ["Ru", 12.04, -3.05, -6.02], ["Ru", 12.05, -3.04, -2.99], ["Ru", 12.04, -3.02, 0.01], ["Ru", 11.99, -3.07, 3.01], ["Ru", 11.99, -0.02, 0.01], ["Ru", 11.97, 0.01, 2.99], ["Ru", 14.99, -15.13, -3.03], ["Ru", 14.98, -12.12, -3.02], ["Ru", 14.94, -12.12, 0.04], ["Ru", 14.99, -12.16, 2.99], ["Ru", 14.97, -9.1, -5.98], ["Ru", 14.96, -9.05, -3.03], ["Ru", 14.98, -9.07, 0.08], ["Ru", 15.02, -9.07, 2.95], ["Ru", 15.0, -9.07, 6.01], ["Ru", 14.95, -6.05, -6.03], ["Ru", 14.97, -6.04, -3.02], ["Ru", 14.97, -6.05, 0.03], ["Ru", 15.02, -6.06, 3.07], ["Ru", 14.99, -6.08, 6.01], ["Ru", 14.98, -2.99, -6.04], ["Ru", 14.99, -2.94, -2.99], ["Ru", 14.97, -2.97, 0.03], ["Ru", 14.97, -3.09, 3.05], ["Ru", 14.99, -0.01, 0.05], ["Ru", 14.99, 0.04, 2.97]]}, "run_times": ["relaxations with the learned potential PET-MAD, and not DFT, 5 runs (55 to 225 atoms): 30 to 87 s each on 4 vCPUs (AMD EPYC).", "PBEsol relaxation, in VASP, 4 runs (212 to 225 atoms): 862 to 5,517 s each on 32 vCPUs (AMD EPYC).", "r²SCAN single point with optical matrix elements, in VASP, 6 runs (212 to 225 atoms): 1,491 to 5,093 s each on 32 vCPUs (AMD EPYC).", "PBEsol single point with optical matrix elements, in VASP, 6 runs (212 to 225 atoms): 1,278 to 1,829 s each on 32 vCPUs (AMD EPYC, Intel Xeon).", "LDA single point with optical matrix elements, in VASP, 6 runs (212 to 225 atoms): 1,109 to 2,808 s each on 32 vCPUs (AMD EPYC, Intel Xeon)."]}